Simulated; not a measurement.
{"formula": "Ta5Si3N", "space_group": "P6_3/mcm", "property": "plasma frequency and Fermi velocity", "method": {"name": "r²SCAN", "program": "The DFT code and BoltzTraP2 26.3.1", "known_error": "In our tests on 28 metals, its plasma frequencies missed the measured ones by 13% in the median and were mostly too high, most of all in the magnets Fe and FeSn, at 1.7 and 2.6 times the measured."}, "notes": ["BoltzTraP2 interpolated the bands from 1152 irreducible k-points. The sums over the Fermi surface are at 300 K, without spin–orbit coupling. The plasma frequency is Drude's, unscreened. All electrons are taken to have one mean free path λ, which isn't calculated. Correlations that make electrons heavier are left out."], "values": {"plasma_frequency_eV": 3.76, "rms_fermi_velocity_1e5_m_per_s": 4.84, "resistivity_times_mean_free_path_1e-16_ohm_m2": 18.2, "lowest_plasma_frequency_eV": 3.27, "highest_plasma_frequency_eV": 4.59, "resistivity_times_mean_free_path_along_best_axis_1e-16_ohm_m2": 12.0, "resistivity_times_mean_free_path_along_worst_axis_1e-16_ohm_m2": 24.6}, "structure": {"cell": {"a": 7.437, "c": 5.376}, "sites": [["Ta", "4d", "1/3", "2/3", 0], ["Ta", "6g", 0.2352, 0, 0.25], ["Si", "6g", 0.5947, 0, 0.25], ["N", "2b", 0, 0, 0]], "relaxed_in": "r²SCAN", "starting_structure": "a calculated one from the Materials Project"}, "ground_state": {"method": "r²SCAN", "program": "dft", "energy_above_hull_meV_per_atom": 57, "magnetic_order": "none"}, "notes_on_the_results": {"notes": ["The plasma frequency is 3.27 eV in the ab plane and 4.59 along c, with a root mean square of 3.76. On their own k-mesh, these sums have 0.33 states per eV and atom at the Fermi level.", "The resistivity times λ is 24.6 × 10⁻¹⁶ Ω m² in the ab plane and 12.0 along c, with a harmonic mean of 18.2."]}, "run_times": {"this_property": ["r²SCAN single point with band energies, 9 runs (18 atoms, 216 k-points): from 11 s (bands at 84 k-points) to 64 s (bands at 1,152 k-points) on 16 vCPUs (AMD EPYC), summing to 3.9 min.", "BoltzTraP2, band interpolation and Boltzmann transport, 5 runs (18 atoms): from 7 s (7 bands, 40 irreducible k-points) to 22 s (8 bands, 1,152 irreducible k-points) on 4 vCPUs (Intel Xeon), summing to 57 s.", "Together these used 66 vCPU-minutes."]}}